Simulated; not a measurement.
{"formula": "SrRh4As2", "space_group": "P4_2/mnm", "property": "phonon-limited electrical resistivity", "method": {"name": "Harmonic phonons and their coupling to the electrons by linear response in r²SCAN, without spin–orbit coupling, and then the Boltzmann equation, whose result our own script scales to the converged plasma energy", "program": "dft", "known_error": "In our tests it gave 0.35 to 1.6 times the measured resistivities of 37 compounds, and typically 0.85 times."}, "notes": ["The mesh of phonons stands for a supercell 11 Å wide. The electrons' smearing of 0.4 eV, with which the phonons were calculated, can hide a weak charge-density wave. For the sums over the Fermi surface, the phonons and their coupling were interpolated onto a much denser mesh.", "The resistivity that is given without an axis is the inverse of the conductivity's mean over directions, the mean free path is a mean too, and the plasma energy a root mean square.", "In our tests on 20 superconductors, λ in r²SCAN was typically 1.5 times the value inferred from experiment."], "caution": "Some of these results are doubtful; see the notes after them.", "values": {"resistivity_300K_microohm_cm": 26, "resistivity_by_axis_300K_microohm_cm": {"a": 50, "c": 13}, "resistivity_rise_300K_percent_per_K": 0.36, "resistivity_77K_microohm_cm": 4.1, "resistivity_of_8nm_wire_along_best_of_three_axes_300K_microohm_cm": 19, "current_weighted_mean_free_path_300K_nm": 6.0, "drude_lifetime_300K_fs": 13, "electronic_thermal_conductivity_by_wiedemann_franz_300K_W_per_m_K": 29, "plasma_energy_eV": 3.9, "plasma_energy_by_axis_eV": {"a": 2.8, "c": 5.4}, "root_mean_square_fermi_speed_1e6_m_per_s": 0.43, "states_of_both_spins_at_fermi_level_per_eV_per_atom": 0.52, "electron_phonon_coupling_lambda": 0.34, "transport_electron_phonon_coupling": 0.32, "phonon_energy_below_which_half_of_the_transport_coupling_lies_meV": 16, "phonon_energy_below_which_half_of_the_resistivity_at_77K_lies_meV": 15}, "structure": {"cell": {"a": 7.83, "c": 3.824}, "sites": [["Sr", "2a", 0, 0, 0], ["Rh", "8i", 0.1615, 0.5767, 0], ["As", "4f", 0.2711, 0.2711, 0]], "relaxed_in": "r²SCAN", "starting_structure": "a calculated one from the Alexandria database"}, "ground_state": {"method": "r²SCAN", "program": "dft", "energy_above_hull_meV_per_atom": 18, "magnetic_order": "none"}, "notes_on_the_results": {"notes": ["The density of states is averaged over much less than 0.1 eV, and a mean over that range differs from it.", "In μΩ cm, the resistivity is 1207 times the transport coupling, λ_tr, over the square of the plasma energy in eV, times 0.96 for how fully 300 K excites the phonons, and times 1.03 for the rest: the current favours the states that scatter least, and the bands change within kT of the Fermi level. The rise with temperature and the value at 77 K are by Ziman's formula, which at 77 K lay 10 to 80% above the full Boltzmann equation in our tests.", "The wire is a square one along c, the best of three directions at right angles, whose walls scatter every electron diffusely. Wires in other directions may differ: in our two tests on cubic metals, they gave up to 7% more in NiAl, and about twice as much in ReO₃.", "The mean free path isn't scaled to the converged plasma energy, and its convergence with the mesh for the Fermi surface wasn't checked. With an eighth of the points on the mesh for the Fermi surface, the resistivity comes out within 1%, and the wire's differs by 1%. The full mesh's density of states is within 3% of the converged one. The phonons' own mesh wasn't refined. At q = (0, 0, 0.5), q = (0.5, 0, 0), q = (0.5, 0, 0.5) and q = (0.5, 0.5, 0.5) in the reciprocal axes of the cell that is given, where a distortion would double the primitive cell, the phonons are merely interpolated, so an instability there could be missed."]}, "run_times": {"this_property": ["r²SCAN single point, 2 runs (14 atoms): 15 s (54 k-points) and 34 s (400 k-points) on 4 vCPUs (Intel Xeon).", "r²SCAN relaxation (14 atoms, 160 k-points, 3 steps): 7 s on 16 vCPUs (Intel Xeon).", "r²SCAN DFPT electron–phonon coupling with its ground state, Boltzmann resistivity and Eliashberg equations (14 atoms, 162 k-points, 6-point q-mesh, 3,072-point fine k- and q-mesh): 42 min on 60 vCPUs (Intel Xeon).", "Together these used 42 vCPU-hours."]}}